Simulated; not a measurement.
{"formula": "Ag", "space_group": "P6_3/mmc", "property": "thermal expansion", "method": {"name": "the quasi-harmonic approximation to first order (Grüneisen's relation), by finite displacements in r²SCAN", "program": "The DFT code for the forces and stresses, with our own scripts for the phonons and their sums", "known_error": "In our test of r²SCAN on 24 metals, mostly elements, the mean coefficient near 300 K was typically 10% from the measured one, and nine in ten were within 27%, while along an axis r²SCAN and PBEsol differed by up to 7 × 10⁻⁶/K in seven metals, and by 17 in a layered one."}, "notes": ["The phonons are frozen waves at 14 special wavevectors, in supercells of up to 12 atoms, with the crystal pulled and pushed by up to 0.8%.", "The modes and the stiffness are kept as at 0 K, so above 300 K a real crystal's coefficient usually rises further than these do.", "The full quasi-harmonic approximation, which lets the crystal soften as it swells, is no surer than the first order. Here the full approximation takes each frequency as a straight line in the strain. In our test on seven cubic crystals, a fifth to a third of its rise over the first-order value came from that simplification.", "In our test, a finer set of wavevectors typically moved the Grüneisen parameter of a group of modes by under 0.1, but by up to 0.4, and its mean frequency by up to 6%.", "The listed modes are at the volume of 0 K, and their Grüneisen parameters are for pressure from all sides. A single mode's is less sure than a group's, above all at a low frequency.", "In a metal the axes are much less sure than their mean.", "Left out are defects, melting and other changes of phase, and any anharmonicity beyond the modes' shift with strain.", "A mean coefficient is over the directions, and at one temperature unless a range is named. The bulk moduli are Reuss's bound. Those at 0 and 300 K are the static lattice's at those temperatures' volumes, so they have only the softening that comes from swelling. The modes are grouped by frequency, and their Grüneisen parameters are weighted by heat capacity. Those, the thermal pressures and any compliances are at the volume of 0 K with zero-point motion, and the mean coefficient is the thermal pressure over three times the modulus there.", "Wavevectors q are in the reciprocal axes of the conventional cell."], "caution": "Some of these results are doubtful; see the notes after them.", "structure": {"cell": {"a": 2.898, "c": 4.764}, "sites": [["Ag", "2c", "1/3", "2/3", 0.25]], "relaxed_in": "r²SCAN", "starting_structure": "a measured one from the Crystallography Open Database"}, "values": {"mean_linear_expansion_at_300_K_1e-6_per_K": 20, "expansion_by_axis_at_300_K_1e-6_per_K": {"a": 21, "b": 21, "c": 19.5}, "thermal_pressure_by_axis_at_300_K_MPa_per_K": {"a": 6.1, "b": 6.1, "c": 6.0}, "compliances_at_0_K_per_TPa": {"S11 + S12": 6.08, "S13": -2.73, "S33": 8.73}, "mean_linear_expansion_by_temperature_1e-6_per_K": {"100 K": 17.0, "200 K": 19.7, "300 K": 20, "400 K": 20, "500 K": 21, "700 K": 21, "1000 K": null, "1300 K": null}, "mean_linear_expansion_from_300_to_1000_K_1e-6_per_K": null, "fully_quasi_harmonic_expansion_at_300_K_1e-6_per_K": 24, "mean_gruneisen_parameter_at_300_K": 2.6, "mean_frequency_by_third_of_the_modes_cm-1": {"lowest": 69, "middle": 102, "highest": 142}, "gruneisen_parameter_by_third_of_the_modes": {"lowest": 2.4, "middle": 2.7, "highest": 2.8}, "part_of_mean_expansion_by_third_of_the_modes_1e-6_per_K": {"lowest": 6.2, "middle": 7.0, "highest": 7.1}, "thermal_pressure_at_300_K_MPa_per_K": 6.1, "zero_point_swelling_percent_of_volume": 0.47, "volume_at_300_K_Å3_per_atom": 17.65, "density_at_300_K_g_per_cm3": 10.15, "static_bulk_modulus_GPa": 102, "bulk_modulus_at_0_K_GPa": 100, "bulk_modulus_at_300_K_GPa": 93, "heat_capacity_at_constant_pressure_at_300_K_J_per_K_mol_atoms": 25.7, "specific_heat_at_300_K_J_per_g_K": 0.239, "electrons_part_of_heat_capacity_J_per_K_mol_atoms": 0.2, "calculated_wavevectors": [{"at": "q = (0, 0, 1/6)", "percent_of_zone": 1.9, "modes_as_cm-1_and_gruneisen_parameter": [[18, 2.1], [18, 2.1], [45, 2.6], [63, 2.1], [63, 2.1], [156, 2.8]]}, {"at": "A", "percent_of_zone": 0.9, "modes_as_cm-1_and_gruneisen_parameter": [[47, 2.0], [47, 2.0], [47, 2.0], [47, 2.0], [117, 2.8], [117, 2.8]]}, {"at": "q = (1/6, 0, 1/6)", "percent_of_zone": 11.1, "modes_as_cm-1_and_gruneisen_parameter": [[39, 2.1], [44, 2.4], [75, 2.3], [84, 2.6], [93, 2.7], [150, 2.8]]}, {"at": "q = (1/6, 0, 1/2)", "percent_of_zone": 5.6, "modes_as_cm-1_and_gruneisen_parameter": [[60, 2.2], [60, 2.2], [76, 2.6], [76, 2.6], [124, 2.7], [124, 2.7]]}, {"at": "q = (1/3, 0, 1/6)", "percent_of_zone": 11.1, "modes_as_cm-1_and_gruneisen_parameter": [[65, 2.2], [69, 2.4], [96, 2.4], [122, 2.9], [133, 2.7], [146, 2.8]]}, {"at": "q = (1/3, 0, 1/2)", "percent_of_zone": 5.6, "modes_as_cm-1_and_gruneisen_parameter": [[81, 2.3], [81, 2.3], [92, 2.6], [92, 2.6], [146, 2.8], [146, 2.8]]}, {"at": "q = (1/2, 0, 1/6)", "percent_of_zone": 5.6, "modes_as_cm-1_and_gruneisen_parameter": [[75, 2.2], [83, 2.6], [105, 2.5], [118, 2.8], [147, 2.8], [159, 2.8]]}, {"at": "L", "percent_of_zone": 2.8, "modes_as_cm-1_and_gruneisen_parameter": [[90, 2.3], [90, 2.3], [91, 2.4], [91, 2.4], [159, 2.9], [159, 2.9]]}, {"at": "q = (1/6, 1/6, 1/6)", "percent_of_zone": 11.1, "modes_as_cm-1_and_gruneisen_parameter": [[60, 2.2], [69, 2.5], [91, 2.6], [113, 2.9], [123, 2.7], [141, 2.9]]}, {"at": "q = (1/6, 1/6, 1/2)", "percent_of_zone": 5.6, "modes_as_cm-1_and_gruneisen_parameter": [[76, 2.5], [76, 2.5], [93, 2.7], [93, 2.7], [137, 2.8], [137, 2.8]]}, {"at": "q = (1/3, 1/6, 1/6)", "percent_of_zone": 22.2, "modes_as_cm-1_and_gruneisen_parameter": [[79, 2.5], [92, 2.6], [107, 2.8], [118, 2.8], [141, 2.8], [150, 2.8]]}, {"at": "q = (1/3, 1/6, 1/2)", "percent_of_zone": 11.1, "modes_as_cm-1_and_gruneisen_parameter": [[84, 2.3], [84, 2.3], [106, 2.8], [106, 2.8], [152, 2.8], [152, 2.8]]}, {"at": "q = (1/3, 1/3, 1/6)", "percent_of_zone": 3.7, "modes_as_cm-1_and_gruneisen_parameter": [[98, 2.6], [98, 2.6], [115, 2.8], [134, 2.9], [134, 2.9], [140, 2.9]]}, {"at": "H", "percent_of_zone": 1.9, "modes_as_cm-1_and_gruneisen_parameter": [[83, 2.3], [83, 2.3], [126, 2.9], [126, 2.9], [144, 2.9], [144, 2.9]]}]}, "measured": ["Measured on Ag (Fm-3m): Grüneisen parameter 2.355 (derived from tabulated expansion, bulk modulus, density and specific heat).", "Measured on Ag (close-packed, Fm-3m): Grüneisen parameter 2.4.", "Measured on Ag (fcc, Fm-3m): Grüneisen parameter 2.38 (293 K).", "Measured on Ag (Fm-3m): bulk modulus 101.2 GPa (single crystal, from literature single-crystal elastic constants).", "Measured on Ag (fcc, Fm-3m): bulk modulus 100 GPa.", "Measured on Ag (Fm-3m): bulk modulus 103.6 GPa (single crystal, from (C11+2C12)/3, ultrasonic).", "Measured on Ag (fcc, Fm-3m): density 10.51 g/cm³.", "Measured on Ag (Fm-3m): density 10.5 g/cm³ (bulk).", "Measured on Ag (Fm-3m): density 10.5 g/cm³ (pure).", "Measured on Ag (Fm-3m): heat capacity 25.9 J/(K·mol of atoms).", "Measured on Ag (fcc, Fm-3m): heat capacity 6.095 cal/(mol K), or 25.5 J/(K·mol of atoms).", "Measured on Ag (Fm-3m): heat capacity 25.5 J/(mol K) (293 K).", "Measured on Ag (Fm-3m): linear thermal expansion coefficient 18.9 10⁻⁶/K (298 K, CRC Handbook value).", "Measured on Ag (Fm-3m): linear thermal expansion coefficient 19 10⁻⁶/K (at STP).", "Measured on Ag (fcc, Fm-3m): linear thermal expansion coefficient 19.1 10⁻⁶/K (273 to 373 K).", "Measured on Ag (fcc (A1), Fm-3m): linear thermal expansion coefficient 19.7 10⁻⁶/K (273 to 373 K).", "Measured on Ag (Fm-3m): linear thermal expansion coefficient 20 10⁻⁶/K (273 to 373 K).", "Measured on Ag (Fm-3m): linear thermal expansion coefficient 18.9 10⁻⁶/K (293 K).", "Measured on Ag (Fm-3m): linear thermal expansion coefficient 19.6 10⁻⁶/K (cold worked).", "Measured on Ag (cubic, Fm-3m): linear thermal expansion coefficient 20 10⁻⁶/K (298 K).", "Measured on Ag (fcc, Fm-3m): linear thermal expansion coefficient 18.9 10⁻⁶/K (298 K).", "Measured: volume 17.81 Å³/atom (diffraction)."], "ground_state": {"method": "r²SCAN", "program": "dft", "energy_above_hull_meV_per_atom": 4, "magnetic_order": "none"}, "notes_on_the_results": {"notes": ["The wavevectors were chosen by the learned potentials PET-OMAD and PET-MAD, which give −1.8 and 20.6 × 10⁻⁶/K for the mean coefficient at 300 K, on structures that the potentials relaxed and DFT didn't. To judge by them, this set may miss the mean coefficient by 0.2 × 10⁻⁶/K, and an axis by 0.5.", "By 1000 K its length along an axis has changed by over 1.7%, beyond which this first-order theory isn't trusted. At face value, and if the crystal stays solid, its mean coefficients in 10⁻⁶/K are 20.8 at 1000 K, 20.8 at 1300 K and an average of 20.6 from 300 to 1000 K, none of which is counted as a result.", "No mode at these wavevectors has a negative Grüneisen parameter.", "In DFT the crystal has no imaginary mode at the wavevectors that were calculated for these numbers, near the volume that zero-point motion gives it. The electrons are smeared by 0.25 eV, which can hide an instability that comes from states near the Fermi level. The crystal is stable throughout the zone in the learned potentials PET-OMAD, PET-MAD and PET-OMat, on structures that the potentials relaxed and DFT didn't.", "A separate calculation of its harmonic spectrum, by frozen waves, found no imaginary mode at its own wavevectors.", "The remaining notes are on the crystal's structure and ground state.", "r²SCAN puts another form of this element lower, and its energy above the hull is measured from that."]}, "run_times": {"this_property": ["The learned potential PET-OMAD, relaxation, and quasi-harmonic phonons in supercells (2-atom unit cell): 34 s on 4 vCPUs (AMD EPYC).", "The learned potential PET-MAD, relaxation, and quasi-harmonic phonons in supercells (2-atom unit cell): 40 s on 4 vCPUs (AMD EPYC).", "The learned potential PET-OMat, relaxation, and quasi-harmonic phonons in supercells (2-atom unit cell): 32 s on 4 vCPUs (AMD EPYC).", "r²SCAN single point, 18 runs: from 11 s (2 atoms, 7,406 k-points) to 2.0 min (4 atoms, 432 k-points) on 4 vCPUs (Intel Xeon), summing to 7.9 min.", "r²SCAN single point, 72 runs (12 atoms): from 12 s (140 k-points) to 65 s (144 k-points) on 16 vCPUs (Intel Xeon), summing to 34 min.", "Together these used 9.8 vCPU-hours."]}}